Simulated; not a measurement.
{"formula": "Ba2HgS5", "space_group": "Pnma", "property": "relaxed structure and ground state", "method": {"name": "MS2", "program": "VASP 6.6.1", "in_general": "The crystal is relaxed with density functional theory in VASP, a plane-wave PAW code, using MS2, a meta-GGA functional, with spin. DFT starts from a learned potential's guess (PET-MAD or PET-OMat) where that lies near the starting structure, and from the starting structure too where the guess goes far. A few collinear magnetic orders are tried wherever a moment survives, and the relaxation keeps the starting symmetry unless such an order lowers it. All this is at 0 K, for perfectly ordered crystals, without zero-point energy, spin–orbit coupling, a Hubbard U or long-range dispersion forces. VASP gives the energies, forces and stresses, and our own optimiser moves the atoms and the cell, with the stress corrected for the finite cutoff. In our tests, runs on one structure settled in states up to 0.17 eV per atom apart, and volumes were up to 8% too small."}, "values": {"volume_Å3_per_atom": 27.94, "density_g_per_cm3": 4.72, "formation_energy_eV_per_atom": -1.285, "band_gap_eV": 2.21, "least_direct_gap_eV": 2.21, "magnetic_order": "none"}, "structure": {"cell": {"a": 12.201, "b": 8.72, "c": 8.402}, "sites": [["Ba", "8d", 0.1887, 0.0059, 0.1435], ["Hg", "4c", 0.4908, 0.25, 0.9894], ["S", "4c", 0.1771, 0.25, 0.4423], ["S", "4c", 0.3055, 0.25, 0.9105], ["S", "4c", 0.4735, 0.25, 0.434], ["S", "8d", 0.0674, 0.5532, 0.8065]], "relaxed_in": "MS2", "starting_structure": "a measured one from the Crystallography Open Database", "before_relaxation": {"space_group": "Pnma", "cell": {"a": 12.19, "b": 8.677, "c": 8.371}, "sites": [["Ba", "8d", 0.1895, 0.0067, 0.1435], ["Hg", "4c", 0.491, 0.25, 0.9878], ["S", "4c", 0.177, 0.25, 0.4436], ["S", "4c", 0.3062, 0.25, 0.9091], ["S", "4c", 0.4736, 0.25, 0.4327], ["S", "8d", 0.0674, 0.5513, 0.8046]]}}, "measured": ["Measured at an unlisted temperature: a = 12.190 Å, b = 8.677 Å and c = 8.371 Å (Islam et al., Inorganic Chemistry, 2014; COD 4338118). The relaxed volume is 1.0% larger. In the measured cell, the relaxed fractional coordinates put every atom within 0.03 Å of its measured place."], "notes_on_the_results": {"notes": ["Relaxed Ba₂HgS₅: space group Pnma, 32 atoms in the primitive cell, 27.94 Å³ per atom, 4.72 g/cm³", "Neighbours: Ba has 9 S at 3.17 to 3.46 Å. Hg has 4 S (1 at 2.34, 1 at 2.36 and 2 at 3.25 Å, the nearest two 178° apart) [HgS₄, with angles of 64, 91 and 178°; 3 more S at 3.74 to 3.75 Å]. S1 has 1 Hg at 2.34 Å and 4 Ba (2 at 3.24 and 2 at 3.29 Å). S2 has 1 Hg at 2.36 Å and 4 Ba (2 at 3.17 and 2 at 3.22 Å). S3 has 2 S at 2.08 Å (111° apart) and 4 Ba (2 at 3.44 and 2 at 3.46 Å). S4 has 1 S at 2.08 Å, 3 Ba (1 at 3.18, 1 at 3.24 and 1 at 3.30 Å) and 1 Hg at 3.25 Å.", "Formation energy: −1.285 eV per atom, from bcc Ba (space group Im-3m), solid Hg (space group R-3m) and orthorhombic S₈ (space group Fddd).", "Magnetism: no moments survive from a start with parallel spins.", "Band gap (MS2): 2.21 eV, direct, at a point near k = (0, 0, 0.42). Here k is in the reciprocal axes of the conventional cell."]}, "run_times": {"this_calculation": ["The learned potential PET-MAD, first guess at the structure, which DFT may not use (32 atoms): 11 s on 4 vCPUs (AMD EPYC).", "VASP, MS2 single point, 2 runs (32 atoms): 7.6 min (8 k-points, spin-polarised, light settings) and 10 min (24 k-points) on 16 vCPUs (AMD EPYC).", "The learned potential PET-OMat, finite-difference Hessian to precondition DFT's relaxation (32 atoms): 12 s on 4 vCPUs (AMD EPYC).", "VASP, MS2 relaxation (32 atoms, 8 k-points, 3 steps): 11 min on 16 vCPUs (AMD EPYC).", "VASP, MS2 single point with band energies (32 atoms, 18 k-points, bands at 59 k-points): 37 min on 16 vCPUs (AMD EPYC).", "Together these used 18 vCPU-hours."]}}